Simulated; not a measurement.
{"formula": "VCrAlC", "space_group": "R3m", "property": "Bader charges", "method": {"name": "r²SCAN, with Bader's analysis of the density", "program": "our DFT code", "known_error": "In our tests on over 100 crystals, our DFT code's and VASP's mean charges of an element differed by 0.01 e in the median, and by about 0.3 e at most, in perchlorates, where our DFT code's match a calculation with all the electrons."}, "notes": ["A Bader charge is not an oxidation state: in a salt it's usually smaller, and in an alloy it also counts how the atoms share the space.", "Our own script averages the atoms' charges, and gives any maximum of the density on a bond between two like atoms of a non-metal or metalloid to those atoms.", "Electrons between the atoms, as in an electride, count as an atom's unless the density has a maximum there.", "The remaining notes are on the crystal's structure and ground state.", "r²SCAN puts the magnetic metals Cr, Fe and Co too low in energy beside many of their compounds, so one that has been made can seem unstable, most of all where that element is among its competing phases.", "r²SCAN can give a metal moments that are too large, or that the real one lacks, and can choose the wrong order."], "caution": "The crystal's structure or ground state is in some doubt; see the notes after the results.", "values": {"mean_charges_e": {"V": 0.99, "Cr": 0.62, "Al": 0.04, "C": -1.66}, "mean_basin_volumes_Å3": {"V": 10.3, "Cr": 11.3, "Al": 15.1, "C": 9.9}}, "structure": {"cell": {"a": 2.872, "c": 19.549}, "sites": [["V", "3a", 0, 0, 0], ["Cr", "3a", 0, 0, 0.2202], ["Al", "3a", 0, 0, 0.444], ["C", "3a", 0, 0, 0.6091]], "relaxed_in": "r²SCAN", "starting_structure": "a calculated one from the Alexandria database"}, "ground_state": {"method": "r²SCAN", "program": "our DFT code", "energy_above_hull_meV_per_atom": 91, "magnetic_order": "antiferromagnetic"}, "notes_on_the_results": {"notes": ["The remaining notes are on the crystal's structure and ground state.", "Another structure of this formula, one from the Materials Project in space group P-3m1, lies 16 meV per atom below the crystal.", "A non-collinear magnetic order, of which none was calculated, is likely to be lower.", "In its magnetic order, a distortion strains the crystal by up to 0.2% and shifts atoms by up to 0.01 Å, which is averaged out in the structure that is given."]}, "run_times": {"this_property": ["Our DFT code, r²SCAN single point with Bader charges (16 atoms, 1,568 k-points, spin-polarised): 6.9 min on 16 vCPUs (Intel Xeon)."]}}